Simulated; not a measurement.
{"formula": "ScIrPdGa", "space_group": "F-43m", "property": "Mössbauer parameters", "of": {"nucleus": "193Ir"}, "method": {"name": "r²SCAN", "program": "dft", "known_error": "In our tests its isomer shifts missed 7 measured ones by 0.12 mm/s on average, of a range of 2.5, but none was in an alloy."}, "notes": ["The parameters are for atoms at rest. They are calculated with harder PAW data than usual. Velocities are for the γ ray of 73 keV.", "The isomer shift is against Ir metal, from the density at the nucleus by a straight line that is fitted to the measured shifts of 7 sites. So few sites make the known error itself unsure, and five of them are complex ions, which we calculated in salts of our own choice.", "The values leave out spin–orbit coupling."], "values": {"sites": {"Ir": {"isomer_shift_mm_per_s": 0.49, "quadrupole_splitting_mm_per_s": 0}}}, "structure": {"cell": {"a": 6.28}, "sites": [["Sc", "4a", 0, 0, 0], ["Ir", "4c", 0.25, 0.25, 0.25], ["Pd", "4d", 0.75, 0.75, 0.75], ["Ga", "4b", 0.5, 0.5, 0.5]], "relaxed_in": "r²SCAN", "starting_structure": "a calculated one from the Alexandria database"}, "ground_state": {"method": "r²SCAN", "program": "dft", "energy_above_hull_meV_per_atom": 40, "magnetic_order": "none"}, "notes_on_the_results": {"notes": ["By Löwdin's projections, Ir's d orbitals hold 8.16 electrons. These counts move charge from anions to cations, so they compare only between sites with like neighbours, and to about 0.03 electron."]}, "run_times": {"this_property": ["r²SCAN single point with electric field gradients, 2 runs (4 atoms, 800 eV cutoff): 79 s (19×19×19 k-mesh) and 3.0 min (25×25×25 k-mesh) on 4 vCPUs (Intel Xeon).", "r²SCAN single point (4 atoms, 15×15×15 k-mesh): 22 s on 4 vCPUs (Intel Xeon).", "Together these used 19 vCPU-minutes."]}}